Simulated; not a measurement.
{"formula": "WNi2RhPt2", "space_group": "Pmc2_1", "property": "magnetic ground state among collinear orders", "method": {"name": "r²SCAN", "program": "dft", "known_error": "On metals of V to Ni other than oxides and halides in our tests, it told rightly whether a magnet has a net moment or is an antiferromagnet in 82 of 96, made strong magnets' net moments 14% too large on average, and gave moments to 13 of 22 that have no magnetic order. Its competing phases and elements may have used any of our builds. Put on one zero, their energies agreed within 0.13 meV per atom in nine of ten, but about one magnetic run in fifty ended in another state."}, "notes": ["The moments are spins alone, and a site's is that within a sphere whose radius is about 0.4 of its atom's shortest bond.", "A label such as Ni1 counts that element's sites, in the structure's order.", "The values with spin–orbit coupling rest on a further run, with no atom moved and the spins started along c. All the others leave it out.", "Moments that are too large can reverse the polarisation's sign, as they do in iron.", "In our tests r²SCAN made most magnetic metals' net moments too large, a few by over half. A weak moment can be several times too large, and even a large one may not be real."], "caution": "Some of these results are doubtful; see the notes after them.", "values": {"magnetic_order": "ferromagnetic", "kind_of_order_is_decided_in_this_method": false, "net_moment_μB_per_formula_unit": 0.44, "magnetisation_T": 0.064, "site_moments_μB": {"Ni1": 0.25, "Ni2": 0.09, "Rh": 0.08, "Pt1": 0.04, "Pt2": 0.04}, "spin_polarisation_at_fermi_level_percent": -26, "with_spin_orbit": {"sizes_of_spin_moments_μB": {"Ni": {"from": 0.04, "to": 0.21}}, "net_spin_moment_μB_per_formula_unit": 0.32}, "without_it_on_the_same_k_points": {"sizes_of_spin_moments_μB": {"Ni": {"from": 0.05, "to": 0.24}}, "net_spin_moment_μB_per_formula_unit": 0.37}, "list_of_orders": [{"order": "parallel spins", "energy_meV_per_magnetic_atom": 0}, {"order": "spins opposed in all of the Ni1–Ni1 pairs at 6.23 Å", "energy_meV_per_magnetic_atom": 2.6}, {"order": "no moments", "energy_meV_per_magnetic_atom": 5.3}]}, "structure": {"cell": {"a": 3.719, "b": 8.161, "c": 5.357}, "sites": [["W", "2a", 0, 0.1705, 0], ["Ni", "2a", 0, 0.1553, 0.4813], ["Ni", "2b", 0.5, 0.3232, 0.2363], ["Rh", "2b", 0.5, 0.0087, 0.2346], ["Pt", "2a", 0, 0.4936, 0.9843], ["Pt", "2b", 0.5, 0.3177, 0.7254]], "relaxed_in": "r²SCAN", "starting_structure": "a calculated one from the Alexandria database"}, "ground_state": {"method": "r²SCAN", "program": "dft", "energy_above_hull_meV_per_atom": 80}, "notes_on_the_results": {"notes": ["By their coarse meshes of k-points, the list's energies can be several meV off.", "The polarisation is averaged over about 0.1 eV, and is negative since it favours the minority spin.", "The magnetic order is undecided, since the lowest states are too close to rank with confidence. One of them has opposed spins and no net moment, and the values are for another. DFT often gives a metal weak moments that the real one lacks, so this one's may not be real.", "This is the lowest state found from 11 collinear starts. The list's distances and energies, per magnetic atom, are from rougher runs with fewer k-points, on the structure relaxed from parallel spins. With the full k-points, and relaxed only where that promised a gain, the best other state lies 3.0 meV per magnetic atom higher. The atoms that count as magnetic here are half of the Ni."]}}